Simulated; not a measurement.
{"formula": "Ba(AsF6)F", "space_group": "P-1", "property": "point defect", "of": {"defect": "V on As's site"}, "method": {"name": "r²SCAN supercell at one k-point, searched from several starting structures in PBEsol, corrected for its size, and set against HSE06's band edges", "program": "VASP 6.6.1, with our DFT code for the band edges and the permittivity, and pydefect 0.10.1 for the correction", "known_error": "Twenty-nine levels of Ti to Cu, nearly all in tetrahedral semiconductors, were 0.2 eV from measured ones on average, but both in gaps of over 3.5 eV were 0.8 too high; formation energies were 0.5 eV off for Schottky and Frenkel pairs, nearly all in halides, and a like calculation of neutral oxygen vacancies was 0.8 eV off."}, "notes": ["Charges from +2 to −4 were calculated, in a supercell of 90 atoms whose images lie 10.9 Å apart. There, at one mean-value k-point, away from Γ, VASP relaxed 38 defect structures with PBEsol, and then, with r²SCAN, the best at each charge that the defect held. A relaxation stops, often at its first step in the second functional, once it is predicted to gain under 4 meV more in the first or 8 meV in the second, and that gain is counted. One that runs out of steps may have up to 50 meV left. The size correction (after Kumagai and Oba) uses a static permittivity of 6.8 to 8.1 by axis.", "An electron that might trap itself beside it wasn't sought. Only the nearest neighbours are listed, so longer bonds may be left out.", "The remaining notes are on the crystal's structure and ground state.", "The gap of a halide in r²SCAN is typically 25 to 35% too narrow, by our tests."], "caution": "Some of these results are doubtful; see the notes after them.", "structure": {"cell": {"a": 4.75, "b": 7.469, "c": 7.633, "alpha": 106.83, "beta": 102.17, "gamma": 90.23}, "sites": [["Ba", "2i", 0.1691, 0.3368, 0.2783], ["As", "2i", 0.3543, 0.1872, 0.7902], ["F", "2i", 0.0882, 0.0642, 0.846], ["F", "2i", 0.1305, 0.1816, 0.5783], ["F", "2i", 0.212, 0.3956, 0.9007], ["F", "2i", 0.2851, 0.5809, 0.5994], ["F", "2i", 0.3776, 0.6884, 0.2565], ["F", "2i", 0.4258, 0.7995, 0.9905], ["F", "2i", 0.4899, 0.977, 0.6895]], "relaxed_in": "r²SCAN", "starting_structure": "a guess, made by putting other elements into another crystal's structure, and relaxing or resizing it with learned potentials"}, "values": {"stable_charges": null, "transition_levels": null}, "ground_state": {"method": "r²SCAN", "program": "our DFT code", "energy_above_hull_meV_per_atom": 0, "magnetic_order": "none"}, "notes_on_the_results": {"notes": ["The band edges are HSE06's, by our DFT code, 6.4 eV apart. Aligned by the mean electrostatic potential, HSE06's valence-band top lies 0.99 eV below r²SCAN's, and its conduction-band bottom 0.62 eV above r²SCAN's, whose gap is 4.77 eV with the supercell's settings. Unless it is said below, a deep level stays put while those edges move, so its depth changes by that edge's shift.", "The defect's levels aren't settled, since at a charge of +2, −2, −3 and −4 a run didn't finish or didn't settle.", "The study goes on without counting those runs of the defect, so none of the numbers below is settled. That leaves no calculated state at a charge of +2, though one there may be stable. It may lie far lower, so any formation energy below may be far too high, and any charge beyond those that were calculated is a guess. As the Fermi level rises through the gap, the defect's charge goes from +1 to 0, then −1, then −4. (+1/0) lies 0.05 eV above the valence-band top and 6.34 eV below the conduction-band bottom: its hole traps itself on a single F (one with 1 Ba and 1 V neighbours). That comes from the closed shell's own orbital, counted from the band edge, which avoids the self-interaction that spreads such a carrier. This level moves with that edge, so HSE06's shift is no part of its depth. This study doesn't try the perfect crystal, which may trap a hole as deeply by itself. (0/−1) lies 3.28 eV above the valence-band top and 3.11 eV below the conduction-band bottom. (−1/−4) lies 5.45 eV above the valence-band top and 0.94 eV below the conduction-band bottom. It takes more than one electron at once (negative U), and there the charge −2 lies 0.02 eV higher and −3 lies 0.42 eV higher.", "At a charge of 0, it has 6 F at 1.77 to 1.82 Å, where As had 6 F at 1.73 to 1.75 Å. At a charge of −1, with one unpaired electron and 96% of the atoms' spin on one V, it has 6 F at 1.82 to 1.89 Å, where As had 6 F at 1.73 to 1.75 Å. At a charge of −4, with two unpaired electrons and 51% of the atoms' spin on one V, it has 6 F at 1.79 to 1.91 Å, where As had 6 F at 1.73 to 1.75 Å. At a charge of +1 the defect has the trapped hole. 86% of its orbital is on one F, with 7% on another F nearby. The first F's bond to V, of 1.78 Å, lengthens by 0.34 Å, and its bond to Ba, of 2.83 Å, lengthens by 0.20 Å. The angle between those two bonds closes from 148° to 139°.", "Formation energy, not settled: 0.00 eV with the Fermi level in mid-gap (−0.05 eV at the valence-band top and −5.93 eV at the conduction-band bottom), under the conditions of growth that favour the defect most, with chemical potentials, counted from the elements at 0 K, of −12.59 eV for V and −9.11 eV for As, in equilibrium with solid BaF₂ from the Materials Project and solid BaV₂F₁₂ (structure by analogy). Where the energy is below zero, the defect would form until it had moved the Fermi level.", "At a charge of −1 the defect can capture a hole from the valence-band top, which frees 3.28 eV. Its luminescence isn't settled, since its levels aren't, so these numbers are only for information. The atoms then move, by 3.8 amu^½ Å in mass-weighted distance, and give 1.33 eV to phonons, so the emission peaks at 1.95 eV. Of that relaxation, 0.57 eV is the correction for the cell's size, mostly for the ions' polarisation beyond it. The motion and its forces are only those within the cell. By the forces that set off that motion, the phonons' mean energy is 59 meV, and so the Huang–Rhys factor is 22. That makes the band 0.66 eV wide at half its height in the cold, and 0.73 eV at 300 K. The two states' parabolas cross 0.72 eV up, which is the classical barrier to capture without light. Any error in HSE06's gap passes into these energies.", "At a charge of +2, −2, −3 and −4 at least one starting structure didn't settle, or rearranged the whole cell, and is left out. Where V has a partly filled d or f shell, its levels are less sure, since r²SCAN misplaces such a shell. Not every starting structure settled in the search for a distortion that traps a hole at a charge of 0, so a lower state at a charge of +1 may have been missed.", "These further numbers aren't settled. At a charge of +1 the search for a trapped hole found one that is bound by 1.15 eV, but its level reached the gap's other edge, where this method can't follow it. The distortion that traps the hole costs 1.48 eV, so that its light would peak at 3.76 eV."]}, "run_times": {"this_property": ["Our DFT code, r²SCAN single point (18 atoms, 45 k-points): 18 s on 4 vCPUs (AMD EPYC).", "Our DFT code, HSE06 single point with band energies (18 atoms, 24 k-points, bands at 3 k-points): 83 s on 16 vCPUs (AMD EPYC).", "Our DFT code, r²SCAN single point with band energies (18 atoms, 72 k-points, bands at 4 k-points): 8 s on 16 vCPUs (AMD EPYC).", "Our DFT code, r²SCAN DFPT Γ-point phonons, permittivity and Born charges with their ground state (18 atoms, 45 k-points, further k-points of its own for the field's response): 59 s on 16 vCPUs (AMD EPYC).", "pydefect, finite-size charge corrections, 31 runs: 2 to 4 s each on 4 vCPUs, summing to 72 s.", "Its runs, timed or not, include those on the perfect crystal, and any on an element, but not those behind its hull of competing phases."]}}